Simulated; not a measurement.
{"formula": "BiSeBr", "space_group": "Pnma", "property": "band gap", "method": {"name": "HSE06, without phonons or spin–orbit coupling, but for the values that name the coupling", "program": "dft", "known_error": "In our tests on 56 compounds of Tl, Pb or Bi, HSE06 without spin–orbit coupling missed the measured gap by 0.5 eV on average, and was usually too wide."}, "notes": ["HSE06's band edges were sought on its k-mesh, at points where the ground state's bands lie at or near their edges, and where its own levels pointed to a narrower gap. So a place that symmetry doesn't fix is usually taken from those bands, and is only rough.", "The change that spin–orbit coupling makes to the gap is from HSE06 made self-consistent with it.", "In our tests on 16 gaps under 4 eV, HSE06 with the coupling was 0.2 eV narrower than measured on average, and it can be 1 eV narrower in an ionic crystal.", "Coordinates of k are in the reciprocal axes of the conventional cell."], "values": {"band_gap_eV": 2.2, "gap_type": "indirect", "valence_top_at": "near k = (0, 0.17, 0)", "conduction_bottom_at": "near k = (0.26, 0, 0.28)", "least_direct_gap_eV": 2.36, "least_direct_gap_at": "near k = (0.26, 0, 0.28)", "band_gap_with_spin_orbit_eV": 1.47, "least_direct_gap_with_spin_orbit_eV": 1.52}, "measured": ["Measured: optical gap 1.54 eV (light polarised E perpendicular to c).", "Measured: optical gap 1.5 eV (light polarised E parallel to c).", "Measured on BiSeBr (Pnma): smallest direct gap 1.54 eV (film, room-temperature photoluminescence peak)."], "structure": {"cell": {"a": 8.295, "b": 4.114, "c": 10.473}, "sites": [["Bi", "4c", 0.1305, 0.25, 0.1336], ["Se", "4c", 0.3191, 0.25, 0.4513], ["Br", "4c", 0.0204, 0.25, 0.6863]], "relaxed_in": "r²SCAN+rVV10", "starting_structure": "a calculated one from the Materials Project"}, "ground_state": {"method": "r²SCAN+rVV10", "program": "dft", "energy_above_hull_meV_per_atom": 0, "band_gap_eV": 1.87, "band_gap_with_spin_orbit_eV": 1.18, "magnetic_order": "none"}, "run_times": {"this_property": ["HSE06 single point with band energies, 2 runs (12 atoms, bands at 3 k-points): 18 s (12 k-points) and 31 s (32 k-points) on 16 vCPUs (AMD EPYC).", "HSE06+SOC single point with band energies (12 atoms, 12 k-points, bands at 3 k-points): 90 s on 32 vCPUs (AMD EPYC).", "Together these used 61 vCPU-minutes."]}}